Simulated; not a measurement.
{"formula": "Ti4CSb2P", "space_group": "P-3m1", "property": "relaxed structure and formation energy", "method": {"name": "r²SCAN", "program": "dft", "known_error": "On compounds other than oxides and halides in our tests, it missed measured formation enthalpies by 0.06 eV per atom and volumes by 1.6% on average. Its competing phases and elements may have used any of our builds. Put on one zero, their energies agreed within 0.13 meV per atom in nine of ten, but about one magnetic run in fifty ended in another state."}, "notes": ["A learned potential took the relaxation's first steps, and DFT finished it. No distortion of lower symmetry was looked for, except any that an order of spins or orbitals brings, so the crystal may be unstable against one.", "The values with spin–orbit coupling rest on a further run, with no atom moved. All the others leave it out.", "The hull is built from a list of measured and predicted phases of these elements, in the same method. Most of those were relaxed by a learned potential and then loosely by DFT, which in a few left the potential's cell as it was.", "In our tests the cohesive energies of 22 transition metals missed by 0.4 eV per atom on average, and a compound carries its elements' errors in proportion.", "The states at the Fermi level are averaged over about 0.1 eV.", "A label such as Ti1 counts that element's sites, in the structure's order.", "Our list of phases has no other structure of this formula, so none was compared."], "values": {"formation_energy_eV_per_atom": -0.814, "energy_above_hull_meV_per_atom": 85, "cohesive_energy_eV_per_atom": 5.17, "band_gap_eV": 0.0, "states_at_fermi_level_per_eV_per_atom": 0.68, "unenhanced_sommerfeld_coefficient_mJ_per_K2_per_mol_of_atoms": 1.6, "density_g_per_cm3": 6.05, "volume_Å3_per_atom": 16.39, "magnetic_order": "none", "formation_energy_with_spin_orbit_eV_per_atom": -0.813, "band_gap_with_spin_orbit_eV": 0.0, "states_at_fermi_level_with_spin_orbit_per_eV_per_atom": 0.68, "dimensions_of_bonding": 3, "is_polar": false, "nearest_neighbours_Å": {"Ti–C": 2.23, "Ti–P": 2.4, "Ti–Sb": 2.81}, "neighbours": {"Ti1": "3 C at 2.23 Å, 3 Sb at 2.87 Å and 9 Ti (3 at 2.88 and 6 at 3.41 Å)", "Ti2": "3 P at 2.40 Å, 3 Sb at 2.81 Å and 9 Ti (3 at 3.37 and 6 at 3.41 Å)", "C": "6 Ti at 2.23 Å [CTi₆ octahedron, angles 80 to 100°]", "Sb": "6 Ti (3 at 2.81 and 3 at 2.87 Å) [trigonal prism]", "P": "6 Ti at 2.40 Å [PTi₆ octahedron]"}, "shortest_distances_of_other_pairs_Å": {"Sb–Sb": 3.41}, "lowest_mixture_of_other_formulas": [{"formula": "Ti2SbP", "space_group": "P6_3/mmc", "share_of_atoms": 0.5, "formation_energy_eV_per_atom": -1.015, "structure_is_from": "the Materials Project"}, {"formula": "Ti3C2Sb", "space_group": "P6_3/mmc", "share_of_atoms": 0.375, "formation_energy_eV_per_atom": -0.852, "structure_is_from": "OQMD"}, {"formula": "TiSb", "space_group": "P6_3/mmc", "share_of_atoms": 0.125, "formation_energy_eV_per_atom": -0.567, "structure_is_from": "the Materials Project"}], "energy_above_that_mixture_meV_per_atom": 85}, "structure": {"cell": {"a": 3.408, "c": 13.032}, "sites": [["Ti", "2d", "1/3", "2/3", 0.0807], ["Ti", "2d", "1/3", "2/3", 0.395], ["C", "1a", 0, 0, 0], ["Sb", "2d", "1/3", "2/3", 0.759], ["P", "1b", 0, 0, 0.5]], "relaxed_in": "r²SCAN", "before_relaxation": {"source": "a calculated one from the Open Quantum Materials Database", "space_group": "P-3m1", "cell": {"a": 3.397, "c": 13.186}, "sites": [["Ti", "2d", "1/3", "2/3", 0.0791], ["Ti", "2d", "1/3", "2/3", 0.3951], ["C", "1a", 0, 0, 0], ["Sb", "2d", "1/3", "2/3", 0.7598], ["P", "1b", 0, 0, 0.5]]}}, "notes_on_the_results": {"notes": ["Through its 3 C, Ti1 shares edges with 3 Ti, and corners with 9 Ti (Ti–C–Ti 100 to 180°). Through its 3 P, Ti2 shares edges with 3 Ti, and corners with 9 Ti (Ti–P–Ti 91 to 180°). That count leaves out Sb.", "The formation energy is relative to ω-Ti (lower in r²SCAN than its usual form), graphite, rhombohedral Sb and black P (measured enthalpies usually start from red P or else from white P, which lies higher).", "No lower state came from starting with parallel or opposed spins."]}, "run_times": {"relaxation_and_ground_state": ["The learned potential PET-MAD, first guess at the structure, which DFT may not use (8 atoms): 10 s on 4 vCPUs (Intel Xeon).", "r²SCAN single point, 11 runs (8 atoms): from 8 s (300 k-points, light settings) to 15 s (300 k-points, spin-polarised, light settings) on 4 vCPUs (AMD EPYC), summing to 2.2 min.", "r²SCAN single point (16 atoms, 144 k-points, spin-polarised, light settings): 12 s on 16 vCPUs (AMD EPYC).", "r²SCAN relaxation (8 atoms, 363 k-points, 6 steps): 10 s on 16 vCPUs (AMD EPYC).", "r²SCAN single point with band energies (8 atoms, 432 k-points, bands at 211 k-points): 9 s on 16 vCPUs (AMD EPYC).", "r²SCAN single point with density of states (8 atoms, 225 k-points, 1,800-point k-mesh for the density of states): 17 s on 4 vCPUs (AMD EPYC).", "r²SCAN+SOC single point with density of states (8 atoms, 225 k-points, 1,800-point k-mesh for the density of states): 17 s on 16 vCPUs (AMD EPYC).", "Together these used 23 vCPU-minutes."]}}